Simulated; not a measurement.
{"formula": "K4RhIr3Se8", "space_group": "R-3m", "property": "Bader charges", "method": {"name": "r²SCAN, with Bader's analysis of the density", "program": "our DFT code", "known_error": "In our tests on over 100 crystals, our DFT code's and VASP's mean charges of an element differed by 0.01 e in the median, and by about 0.3 e at most, in perchlorates, where our DFT code's match a calculation with all the electrons."}, "notes": ["A Bader charge is not an oxidation state: in a salt it's usually smaller, and in an alloy it also counts how the atoms share the space.", "Our own script averages the atoms' charges, and gives any maximum of the density on a bond between two like atoms of a non-metal or metalloid to those atoms.", "The values leave out spin–orbit coupling."], "values": {"mean_charges_e": {"K": 0.78, "Rh": 0.34, "Ir": 0.25, "Se": -0.53}, "mean_basin_volumes_Å3": {"K": 20.7, "Rh": 16.7, "Ir": 18.8, "Se": 26.3}}, "structure": {"cell": {"a": 7.74, "c": 21.167}, "sites": [["K", "3a", 0, 0, 0], ["K", "9e", 0.5, 0, 0], ["Rh", "3b", 0, 0, 0.5], ["Ir", "9d", 0.5, 0, 0.5], ["Se", "6c", 0, 0, 0.2231], ["Se", "18h", 0.1664, 0.8336, 0.11]], "relaxed_in": "r²SCAN", "starting_structure": "a calculated one from the Alexandria database"}, "ground_state": {"method": "r²SCAN", "program": "our DFT code", "energy_above_hull_meV_per_atom": 4, "magnetic_order": "none"}, "notes_on_the_results": {"notes": ["The remaining notes are on the crystal's structure and ground state.", "At its size, the gap in r²SCAN is typically 20 to 40% too narrow, by our tests, and can be under half the real one."]}, "run_times": {"this_property": ["Our DFT code, r²SCAN single point with Bader charges (16 atoms, 5×5×5 k-mesh): 33 s on 4 vCPUs (Intel Xeon)."]}}